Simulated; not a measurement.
{"series": "Ions by the loss of PMe3 from Mo(CO)ₙ(PMe3), in the gas", "what_changes": "the number of CO ligands, n", "about": "These values are gathered from the members' own records, and the series may have further members that aren't given here. A pair of members is compared in the methods that have both. The methods disagree on it if two put it in opposite orders, each by more than any stated margin, and it's otherwise too close to tell if one is within that margin. Signs are counted likewise. A percentage is null where the mean size is within the margin. Agreement between methods doesn't show that they're right.", "quantities": [{"quantity": "the threshold at 0 K of dissociative ionisation, in eV", "methods_and_checks": ["A threshold is the least energy that an electron has to bring for the parts at rest, with no barrier or resonance calculated, and a negative one means that the step gives out energy. Single points in PySCF, in a triple-zeta basis with diffuse functions (quadruple zeta for CCSD(T)), on ωB97X-D3(BJ) structures, with a shared spin–orbit shift and, unless the value is vertical, zero-point energy. A member may never have been made. Each ion has the lowest form that any start reached. Other isomers weren't searched for, and may lie lower. The check that follows covers only the members that are marked as within it. On 16 measured thresholds of dissociative ionisation (of halomethanes, three hydrides and three carbonyls), ωB97M-V is off by a mean of 0.25 eV (2.1%), which passes the limit of 3% that was set beforehand, as do its trends."], "members": [{"member": "e⁻ + Mo(PMe3) → Mo⁺ + PMe3 + 2 e⁻", "note": "The quintet of Mo(PMe3) lies too close to its septet to be sure of its spin.", "ωB97M-V": 7.3, "PBE0-D3(BJ)": 7.7, "r²SCAN-D4": 7.93, "B2GP-PLYP-D3(BJ)": 7.51, "CCSD(T)": 7.51}, {"member": "e⁻ + Mo(CO)(PMe3) → Mo(CO)⁺ + PMe3 + 2 e⁻", "note": "ωB97M-V is 0.38 eV from CCSD(T) for this value, so the main value is unsure. CCSD(T) is unsure, since its triples move it by 0.80 eV for this value. Its own record has more doubts.", "ωB97M-V": 7.64, "PBE0-D3(BJ)": 8.14, "r²SCAN-D4": 8.32, "B2GP-PLYP-D3(BJ)": 8.27, "CCSD(T)": 8.02}, {"member": "e⁻ + Mo(CO)2(PMe3) → Mo(CO)2⁺ + PMe3 + 2 e⁻", "note": "ωB97M-V lies 0.68 eV outside the other functionals' range for this value, so the main value is unsure. In smaller compounds of transition metals where it did so, CCSD(T) usually lay towards the others.", "ωB97M-V": 8.91, "PBE0-D3(BJ)": 9.59, "r²SCAN-D4": 9.82, "B2GP-PLYP-D3(BJ)": 9.95}, {"member": "e⁻ + Mo(CO)3(PMe3) → Mo(CO)3⁺ + PMe3 + 2 e⁻", "note": "ωB97M-V lies 0.51 eV outside the other functionals' range for this value, so the main value is unsure. In smaller compounds of transition metals where it did so, CCSD(T) usually lay towards the others.", "ωB97M-V": 9.42, "PBE0-D3(BJ)": 9.93, "r²SCAN-D4": 10.0, "B2GP-PLYP-D3(BJ)": 10.25}, {"member": "e⁻ + Mo(CO)5(PMe3) → Mo(CO)5⁺ + PMe3 + 2 e⁻", "note": "ωB97M-V lies 0.59 eV outside the other functionals' range for this value, so the main value is unsure. In smaller compounds of transition metals where it did so, CCSD(T) usually lay towards the others.", "ωB97M-V": 9.79, "PBE0-D3(BJ)": 10.37, "r²SCAN-D4": 10.47, "B2GP-PLYP-D3(BJ)": 10.66}], "agreement": {"margin": 0.05, "all methods": {"on_each_member's_sign": {"agree": 5, "disagree": 0}, "on_each_pair's_order": {"agree": 10, "disagree": 0}}, "PBE0-D3(BJ) against ωB97M-V": {"on_each_member's_sign": {"agree": 5, "disagree": 0}, "on_each_pair's_order": {"agree": 10, "disagree": 0}, "mean_difference": 0.534, "mean_absolute_difference_as_percent_of_the_mean_size": 6.2, "mean_absolute_difference_in_changes_between_members_as_percent_of_their_mean_size": 9.5}, "r²SCAN-D4 against ωB97M-V": {"on_each_member's_sign": {"agree": 5, "disagree": 0}, "on_each_pair's_order": {"agree": 10, "disagree": 0}, "mean_difference": 0.696, "mean_absolute_difference_as_percent_of_the_mean_size": 8.1, "mean_absolute_difference_in_changes_between_members_as_percent_of_their_mean_size": 10.5}, "B2GP-PLYP-D3(BJ) against ωB97M-V": {"on_each_member's_sign": {"agree": 5, "disagree": 0}, "on_each_pair's_order": {"agree": 10, "disagree": 0}, "mean_difference": 0.716, "mean_absolute_difference_as_percent_of_the_mean_size": 8.3, "mean_absolute_difference_in_changes_between_members_as_percent_of_their_mean_size": 28.1}, "CCSD(T) against ωB97M-V": {"on_each_member's_sign": {"agree": 2, "disagree": 0}, "on_each_pair's_order": {"agree": 1, "disagree": 0}, "mean_difference": 0.295, "mean_absolute_difference_as_percent_of_the_mean_size": 3.9, "mean_absolute_difference_in_changes_between_members_as_percent_of_their_mean_size": 50.0}}}, {"quantity": "the threshold at 0 K of dissociative attachment, with the electron on what remains, in eV", "methods_and_checks": ["A threshold is the least energy that an electron has to bring for the parts at rest, with no barrier or resonance calculated, and a negative one means that the step gives out energy. Single points in PySCF, in a triple-zeta basis with diffuse functions (quadruple zeta for CCSD(T)), on ωB97X-D3(BJ) structures, with a shared spin–orbit shift and, unless the value is vertical, zero-point energy. A member may never have been made. Each ion has the lowest form that any start reached. Other isomers weren't searched for, and may lie lower. Thresholds of attachment aren't checked against measurements."], "members": [{"member": "e⁻ + Mo(PMe3) → Mo⁻ + PMe3", "note": "The quintet of Mo(PMe3) lies too close to its septet to be sure of its spin.", "ωB97M-V": -0.23, "PBE0-D3(BJ)": 0.16, "r²SCAN-D4": 0.13, "B2GP-PLYP-D3(BJ)": -0.03, "CCSD(T)": -0.27}, {"member": "e⁻ + Mo(CO)(PMe3) → Mo(CO)⁻ + PMe3", "note": "The methods disagree on the spin of Mo(CO)⁻: the doublet is lower in B2GP-PLYP-D3(BJ), by up to 0.11 eV. The relaxed Mo(CO)⁻ is taken as the quartet in every method. In the reference determinant of B2GP-PLYP-D3(BJ), Mo(CO)(PMe3) is a mixture of spins (⟨S²⟩ is 2.21, against 2.00 for a pure triplet), which makes B2GP-PLYP-D3(BJ) less sure. Its own record has more doubts.", "ωB97M-V": 0.64, "PBE0-D3(BJ)": 0.93, "r²SCAN-D4": 0.92, "B2GP-PLYP-D3(BJ)": 1.27, "CCSD(T)": 0.71}, {"member": "e⁻ + Mo(CO)2(PMe3) → Mo(CO)2⁻ + PMe3", "ωB97M-V": 1.2, "PBE0-D3(BJ)": 1.24, "r²SCAN-D4": 1.11, "B2GP-PLYP-D3(BJ)": 1.47}, {"member": "e⁻ + Mo(CO)3(PMe3) → Mo(CO)3⁻ + PMe3", "ωB97M-V": 0.63, "PBE0-D3(BJ)": 0.58, "r²SCAN-D4": 0.44, "B2GP-PLYP-D3(BJ)": 0.67}, {"member": "e⁻ + Mo(CO)5(PMe3) → Mo(CO)5⁻ + PMe3", "ωB97M-V": 0.16, "PBE0-D3(BJ)": 0.07, "r²SCAN-D4": -0.16, "B2GP-PLYP-D3(BJ)": 0.3}], "agreement": {"margin": 0.05, "all methods": {"on_each_member's_sign": {"agree": 3, "disagree": 2}, "on_each_pair's_order": {"agree": 8, "disagree": 1, "too_close_to_tell": 1}}, "PBE0-D3(BJ) against ωB97M-V": {"on_each_member's_sign": {"agree": 4, "disagree": 1}, "on_each_pair's_order": {"agree": 8, "disagree": 1, "too_close_to_tell": 1}, "mean_difference": 0.116, "mean_absolute_difference_as_percent_of_the_mean_size": 30.1, "mean_absolute_difference_in_changes_between_members_as_percent_of_their_mean_size": 38.9}, "r²SCAN-D4 against ωB97M-V": {"on_each_member's_sign": {"agree": 3, "disagree": 2}, "on_each_pair's_order": {"agree": 8, "disagree": 1, "too_close_to_tell": 1}, "mean_difference": 0.008, "mean_absolute_difference_as_percent_of_the_mean_size": 43.4, "mean_absolute_difference_in_changes_between_members_as_percent_of_their_mean_size": 54.8}, "B2GP-PLYP-D3(BJ) against ωB97M-V": {"on_each_member's_sign": {"agree": 4, "disagree": 0, "too_close_to_tell": 1}, "on_each_pair's_order": {"agree": 9, "disagree": 0, "too_close_to_tell": 1}, "mean_difference": 0.256, "mean_absolute_difference_as_percent_of_the_mean_size": 44.8, "mean_absolute_difference_in_changes_between_members_as_percent_of_their_mean_size": 39.2}, "CCSD(T) against ωB97M-V": {"on_each_member's_sign": {"agree": 2, "disagree": 0}, "on_each_pair's_order": {"agree": 1, "disagree": 0}, "mean_difference": 0.015, "mean_absolute_difference_as_percent_of_the_mean_size": 12.6, "mean_absolute_difference_in_changes_between_members_as_percent_of_their_mean_size": 12.6}}}]}